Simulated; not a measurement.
{"formula": "CaMn6As4", "space_group": "P-6m2", "property": "Bader charges", "method": {"name": "r²SCAN, with Bader's analysis of the density", "program": "our DFT code", "known_error": "In our tests on over 100 crystals, our DFT code's and VASP's mean charges of an element differed by 0.01 e in the median, and by about 0.3 e at most, in perchlorates, where our DFT code's match a calculation with all the electrons."}, "notes": ["Sites are numbered by element in the order of the structure's list, and are given only where an element's atoms differ by 0.05 e or more.", "A Bader charge is not an oxidation state: in a salt it's usually smaller, and in an alloy it also counts how the atoms share the space.", "Our own script averages the atoms' charges, and gives any maximum of the density on a bond between two like atoms of a non-metal or metalloid to those atoms.", "Electrons between the atoms, as in an electride, count as an atom's unless the density has a maximum there.", "The remaining notes are on the crystal's structure and ground state.", "A non-collinear magnetic order, of which none was calculated, may be lower.", "r²SCAN can give a metal moments that are too large, or that the real one lacks, and can choose the wrong order.", "r²SCAN's large moments on Mn made several metals' volumes over 5% too large in our tests."], "caution": "The crystal's structure or ground state is in some doubt; see the notes after the results.", "structure": {"cell": {"a": 7.5, "c": 3.903}, "sites": [["Ca", "1a", 0, 0, 0], ["Mn", "3j", 0.5409, 0.4591, 0], ["Mn", "3k", 0.2036, 0.7964, 0.5], ["As", "1c", "1/3", "2/3", 0], ["As", "3k", 0.8221, 0.1779, 0.5]], "relaxed_in": "r²SCAN", "starting_structure": "a calculated one from the Alexandria database"}, "values": {"mean_charges_e": {"Ca": 1.39, "Mn": 0.69, "As": -1.38}, "charges_of_unlike_sites_e": {"Mn1": 0.73, "Mn2": 0.65, "As1": -1.47, "As2": -1.35}, "mean_basin_volumes_Å3": {"Ca": 13.3, "Mn": 13.3, "As": 24.3}}, "ground_state": {"method": "r²SCAN", "program": "our DFT code", "energy_above_hull_meV_per_atom": 92, "magnetic_order": "ferrimagnetic", "kind_of_order_is_decided_in_this_method": false}, "notes_on_the_results": {"notes": ["The remaining notes are on the crystal's structure and ground state.", "The magnetic order is undecided, since the lowest states are too close to rank with confidence.", "The ground state's bands, in r²SCAN, touch or overlap only slightly, and that functional can close a real gap."]}, "run_times": {"this_property": ["Our DFT code, r²SCAN single point with Bader charges (11 atoms, 624 k-points, spin-polarised): 41 s on 16 vCPUs (AMD EPYC)."]}}